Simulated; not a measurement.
{"formula": "Sc2B3C", "space_group": "Pmm2", "property": "electric field gradients and quadrupole couplings", "method": {"name": "r²SCAN", "program": "dft", "known_error": "In our tests on 74 crystals, 83 quadrupole couplings of various elements lay typically 10% from the measured ones, and within 25% four times in five, though small ones can be far off."}, "notes": ["The gradients are for atoms at rest. Vzz is the tensor's principal value of largest size. A coupling is the size of eQVzz/h, for the isotope's tabulated quadrupole moment Q (Stone, IAEA, INDC(NDS)-0833, 2021). A site's number counts its element's sites in the structure's order."], "caution": "Some of these results are doubtful; see the notes after them.", "values": {"sites": {"Sc1": {"Vzz_1e21_V_per_m2": -2.22, "asymmetry": 0.06, "isotope": "45Sc", "quadrupole_coupling_size_MHz": 11.8, "highest_NQR_line_MHz": 2.53}, "Sc2": {"Vzz_1e21_V_per_m2": -2.35, "asymmetry": 0.31, "isotope": "45Sc", "quadrupole_coupling_size_MHz": 12.5, "highest_NQR_line_MHz": 2.66}, "B1": {"Vzz_1e21_V_per_m2": 0.61, "asymmetry": 0.24, "Vzz_axis": "along a", "isotope": "11B", "quadrupole_coupling_size_MHz": 0.598, "highest_NQR_line_MHz": 0.302}, "B2": {"Vzz_1e21_V_per_m2": 0.6, "asymmetry": 0.46, "Vzz_axis": "along b", "isotope": "11B", "quadrupole_coupling_size_MHz": 0.586, "highest_NQR_line_MHz": 0.303}, "B3": {"Vzz_1e21_V_per_m2": -0.71, "asymmetry": 0.2, "Vzz_axis": "along a", "isotope": "11B", "quadrupole_coupling_size_MHz": 0.693, "highest_NQR_line_MHz": 0.349}, "C": {"Vzz_1e21_V_per_m2": 0.56, "asymmetry": 0.0}}}, "structure": {"cell": {"a": 3.033, "b": 3.556, "c": 5.256}, "sites": [["Sc", "1a", 0, 0, 0], ["Sc", "1c", 0.5, 0, 0.4943], ["B", "1b", 0, 0.5, 0.3262], ["B", "1b", 0, 0.5, 0.6679], ["B", "1d", 0.5, 0.5, 0.837], ["C", "1d", 0.5, 0.5, 0.1597]], "relaxed_in": "r²SCAN", "starting_structure": "a calculated one from the Open Quantum Materials Database"}, "ground_state": {"method": "r²SCAN", "program": "dft", "energy_above_hull_meV_per_atom": 13, "magnetic_order": "none"}, "notes_on_the_results": {"notes": ["By Löwdin's projections, B1's p orbital along the axis of Vzz holds 0.75 electrons, and the two across it 0.91 each on average; B2's p orbital along the axis of Vzz holds 0.91 electrons, and the two across it 0.89 each on average; B3's p orbital along the axis of Vzz holds 0.90 electrons, and the two across it 0.86 each on average. These counts move charge from anions to cations, so they compare only between sites with like neighbours, and to about 0.03 electron. In our tests an imbalance of under 0.2 electron followed the gradient poorly.", "At Sc1, Sc2 and C, a coarser mesh of k-points may change the gradient by up to a quarter, or by 0.04 × 10²¹ V/m² where it is small.", "The remaining notes are on the crystal's structure and ground state.", "The crystal lies 13 meV per atom above another structure of this formula, one from our own calculations in space group Fmmm."]}, "run_times": {"this_property": ["r²SCAN single point with electric field gradients (6 atoms, 6,688 k-points): 12 s on 16 vCPUs (AMD EPYC).", "r²SCAN single point with electric field gradients (6 atoms, 3,240 k-points): 23 s on 4 vCPUs (AMD EPYC).", "r²SCAN single point (6 atoms, 1,512 k-points): 17 s on 4 vCPUs (AMD EPYC).", "Together these used 5.9 vCPU-minutes."]}}